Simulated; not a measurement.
{"formula": "PrBi2O4Cl", "space_group": "P4/mmm", "property": "refractive index and optical absorption", "method": {"name": "r²SCAN by independent particles, moved to HSE06's gap, without excitons, local fields, phonons or spin–orbit coupling", "program": "our DFT code"}, "notes": ["If p, d or f levels of Bi form a band edge, spin–orbit coupling mixes them, which can brighten a weak or forbidden transition, though not one that parity forbids, and can shrink the spread between polarisations. The 4f electrons of Pr are held in the core, so every transition from or to them is missing, and the real crystal can absorb light below these onsets.", "The onsets share the error of HSE06's gap. In our tests on six semiconductors with 4f electrons in the core, HSE06's gap was narrower than the measured one, mostly an edge of absorption, by 0.35 eV on average and by up to 0.6.", "The remaining notes are on the crystal's structure and ground state.", "Pr is calculated as trivalent, with its 4f electrons held in the core, so their moment and levels are left out. Its PAW file is pslibrary's, regenerated with an added f projector that was set by agreement with VASP.", "Pr's filled 4f level can really lie above the anions' bands, and narrow the gap greatly.", "The gap in r²SCAN is typically 20 to 30% too narrow, by our tests.", "With spin–orbit coupling a gap in r²SCAN is usually too narrow, so it needn't be nearer the real one than the gap without.", "The ground state's values with spin–orbit coupling are our DFT code's without it, plus the changes that VASP finds in r²SCAN, since our DFT code can't add it with our PAW files that hold 4f electrons in the core."], "caution": "Some of these results are doubtful; see the notes after them.", "structure": {"cell": {"a": 3.94, "c": 9.119}, "sites": [["Pr", "1a", 0, 0, 0], ["Bi", "2h", 0.5, 0.5, 0.282], ["O", "4i", 0, 0.5, 0.1642], ["Cl", "1b", 0, 0, 0.5]], "relaxed_in": "r²SCAN", "starting_structure": "a measured one from the Crystallography Open Database"}, "values": {"refractive_index_at_long_wavelengths": 2.23, "electronic_permittivity": 4.97, "refractive_index_at_589_nm": 2.32, "refractive_index_at_589_nm_by_polarisation": {"across c": 2.36, "along c": 2.25}, "birefringence_at_long_wavelengths": 0.111, "birefringence_at_589_nm": 0.112, "abbe_number": null, "onset_of_direct_absorption_at_1_per_μm_eV": 2.85, "onset_above_band_gap_eV": 0.63, "onset_of_direct_absorption_at_10_per_μm_eV": 4.2, "direct_absorption_at_589_nm_per_μm": 0, "efficiency_of_an_ideal_solar_cell_0.5_μm_thick_by_direct_absorption_percent": 5.1}, "ground_state": {"method": "r²SCAN", "program": "our DFT code", "energy_above_hull_meV_per_atom": 0, "magnetic_order_without_4f_moments": "none"}, "notes_on_the_results": {"notes": ["Every transition is moved up by 0.66 eV, which makes the least direct gap 2.70 eV, as in HSE06. The band gap in HSE06 is 2.22 eV, and without phonons nothing is absorbed between the two.", "The transition across r²SCAN's least direct gap, at Γ, is weak: its Kane energy 2|p|²/m is 0.65 eV, as a mean over polarisations (0.00 across c and 1.9 along c). The first transition at that point whose mean Kane energy is 1 eV or more lies 1.04 eV higher.", "Some polarisation reaches 1 per μm at 2.73 eV, and at 2.97 eV all of them do, a spread of 0.24 eV. By axis, it is first reached at 2.97 eV across c and 2.73 eV along c.", "Up to 10 eV, the mean ε₂, smoothed, has a peak of 8.5 at 7.1 eV.", "The mean index rises by 0.0828 from 656 to 486 nm, for an Abbe number of 16.0, which doesn't count, since the crystal absorbs at or near those wavelengths.", "Sunlight (AM1.5G) offers 10.2 mA/cm² above the band gap of 2.22 eV, of which a film 500 nm thick on a mirror, with no reflection at its front, absorbs 2.9 by direct transitions. With only the radiative loss of a perfect absorber with that gap, a film's efficiency would be 5.1%. With so indirect a gap a real film also absorbs with a phonon's help, as silicon does, and could be far more efficient.", "Spin–orbit coupling, which is left out, narrows the least direct gap by an estimated 0.13 eV, and may move the onsets by as much.", "The remaining notes are on the crystal's structure and ground state.", "The ground state's band edges weren't searched for again with spin–orbit coupling, so its gap with that may be too wide."], "on_the_method": {"known_error": "We have no test with 4f electrons held in the core, and in our tests on 54 other crystals with direct gaps over 1.2 eV, it missed the refractive index measured below the gap by 3% on average."}}, "run_times": {"this_property": ["Our DFT code, HSE06 single point with band energies (8 atoms, 64 k-points, bands at 2 k-points): 30 s on 16 vCPUs (AMD EPYC).", "Our DFT code, r²SCAN single point with independent-particle optics, 2 runs (8 atoms, 147 k-points): 8 s (1 k-point for the optics, 18 empty bands) and 74 s (34 empty bands) on 4 vCPUs (AMD EPYC).", "Together these used 13 vCPU-minutes."]}}